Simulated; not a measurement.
{"formula": "GaTiVO6", "space_group": "P4_2nm", "property": "lattice thermal conductivity", "of": {"temperature_K": 300}, "method": {"name": "harmonic phonons by finite displacements in r²SCAN", "program": "Our DFT code for the forces and phonopy 4.13 for the interpolation, with our own scripts for the force constants and sums", "known_error": "In our tests of r²SCAN, 11 of 136 crystals with a measured structure had an imaginary mode, and in 7 crystals whose lowest mode was at 20i to 73i cm⁻¹, VASP's lay within 9 cm⁻¹ of it."}, "notes": ["The remaining notes are on the crystal's structure and ground state.", "The gap in r²SCAN is typically 20 to 30% too narrow, by our tests."], "structure": {"cell": {"a": 4.55, "c": 8.7}, "sites": [["Ga", "2a", 0, 0, 0], ["Ti", "2a", 0, 0, 0.3289], ["V", "2a", 0, 0, 0.6629], ["O", "4c", 0.1918, 0.1918, 0.5131], ["O", "4c", 0.1948, 0.1948, 0.8301], ["O", "4c", 0.2033, 0.2033, 0.1718]], "relaxed_in": "r²SCAN", "starting_structure": "a calculated one from the Alexandria database"}, "values": {"conductivity_W_per_m_K": null}, "ground_state": {"method": "r²SCAN", "program": "our DFT code", "energy_above_hull_meV_per_atom": 78, "magnetic_order": "none"}, "notes_on_the_results": {"notes": ["No conductivity was calculated, since the Boltzmann equation needs every phonon to be real.", "There are imaginary modes at 6 of the 6 wavevectors that were calculated. The lowest calculated mode is 219i cm⁻¹ at Z. It has 40% of its kinetic energy on V, 32% on Ti and 24% on O, and moves the atoms mostly perpendicular to c. So the crystal would distort at 0 K, unless zero-point motion prevents it. Heat can make such a structure stable, which harmonic phonons can't show."]}, "run_times": {"this_property": ["Our DFT code, r²SCAN single point (18 atoms, 128 k-points): 15 s on 4 vCPUs (AMD EPYC).", "Our DFT code, r²SCAN single point, 74 runs: from 8 s (18 atoms, 128 k-points) to 37 s (36 atoms, 64 k-points) on 16 vCPUs (AMD EPYC), summing to 25 min.", "Our DFT code, r²SCAN DFPT permittivity and Born charges with their ground state (18 atoms, 128 k-points, further k-points of its own for the field's response): 17 s on 16 vCPUs (AMD EPYC).", "phonopy, phonon spectrum and thermal properties from given force constants (18 atoms): 6 s on 4 vCPUs (Intel Xeon).", "phonopy, phonon density of states from given force constants (18 atoms): 2 s on 4 vCPUs (Intel Xeon).", "Together these used 6.9 vCPU-hours."]}}